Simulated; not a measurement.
{"formula": "Sc(H2PO4)3", "space_group": "R3c", "property": "Seebeck coefficient against doping and temperature", "of": {"carriers": "holes"}, "method": {"name": "Boltzmann equation at a constant relaxation time, on HSE06's bands with spin–orbit coupling, as our own script fitted them to its levels and r²SCAN's", "program": "The DFT code and BoltzTraP2 26.3.1", "known_error": "In our only tests with gaps over 1 eV in r²SCAN, on three oxides and TiCoSb, whose gaps reach 2.2 eV, it fell short of all 14 measured coefficients, typically by a third."}, "notes": ["BoltzTraP2 interpolated the bands from 52 k-points that symmetry leaves distinct, and misses further points near the edges by about 4 meV.", "Each mass is that of one parabolic band with as many holes and the same conductivity or Seebeck coefficient.", "The values without an axis are for grains of all orientations side by side.", "While one sign of carrier conducts, the coefficient depends on how the relaxation time changes with energy, and not on its length. The second set of values has scattering in proportion to the density of states, which in doped crystals missed measurements by more, nearly always falling short, and sometimes had the wrong sign.", "Doping only moves the Fermi level in the static crystal's bands, which is crude at 10²¹ per cm³. Phonon drag and polarons are left out, and whether the crystal can be so doped or so heated isn't calculated.", "The remaining notes are on the crystal's structure and ground state.", "The gap in r²SCAN is typically 20 to 30% too narrow, by our tests."], "caution": "Some of these results are doubtful; see the notes after them.", "values": {"seebeck_coefficient_microvolt_per_K": null}, "structure": {"cell": {"a": 8.3, "c": 26.02}, "sites": [["Sc", "6a", 0, 0, -0.0006], ["H", "18b", -0.0162, 0.4967, 0.019], ["H", "18b", 0.0526, 0.2615, 0.7622], ["P", "18b", 0.0105, 0.3314, 0.5836], ["O", "18b", 0.0327, 0.5022, 0.9498], ["O", "18b", 0.0541, 0.2285, 0.544], ["O", "18b", 0.1604, 0.4371, 0.622], ["O", "18b", 0.1798, 0.3813, 0.8889]], "relaxed_in": "r²SCAN", "starting_structure": "a calculated one from the Materials Project"}, "ground_state": {"method": "r²SCAN", "program": "dft", "energy_above_hull_meV_per_atom": 0, "magnetic_order": "none"}, "notes_on_the_results": {"notes": ["The fit to HSE06's levels misses by more than our check allows. So the figures are only a guide, and aren't counted as this crystal's values.", "The holes are so heavy that they may hop rather than move in bands, which the calculation assumes.", "The bands are r²SCAN's, corrected by a fit to HSE06's own levels at 54 k-points. Near the edges the fit misses a point that is left out of it by about 95 meV, on average.", "The bands have a gap of 7.32 eV, against a gap of 6.15 eV in r²SCAN with spin–orbit coupling.", "Within 0.3 eV of their top, the valence bands have maxima at Γ (one valley), at the zone-boundary point k = (0, 0, 1.5) (one valley, 0.06 eV lower), at the zone-boundary point k = (0, 0.5, 1) (one valley, 0.18 eV lower), at a point near k = (0.35, 0.28, 0.52) (one valley, 0.20 eV lower) and further off at other points. Here k is in the reciprocal axes of the conventional cell. Near the conduction band's bottom the fit misses one of HSE06's own levels by 214 meV. Valleys with a barrier of under 15 meV between them count as one.", "The highest power factor is sought among the dopings of 10¹⁷ to 10²¹ per cm³ that give the coefficient the carriers' own sign, and leave the Fermi level within 0.5 eV of the gap. At 900 K it is still rising at one of those limits."]}, "run_times": {"this_property": ["r²SCAN+SOC single point with band energies, 5 runs (44 atoms, 25 k-points): from 27 s (bands at 16 k-points) to 2.0 min (bands at 40 k-points) on 16 vCPUs, summing to 4.5 min.", "Gaussian-process model of a hybrid's correction to the bands, 5 runs: 2 to 3 s each on 4 vCPUs (AMD EPYC), summing to 11 s.", "HSE06+SOC single point with band energies, 7 runs (44 atoms, 2×2×2 k-mesh, light settings): from 5.3 min to 8.2 min (both of those: bands at 6 k-points) on 32 vCPUs (Intel Xeon), summing to 47 min.", "BoltzTraP2, band interpolation and Boltzmann transport (44 atoms, 48 bands, 52 irreducible k-points): 18 s on 4 vCPUs (AMD EPYC).", "BoltzTraP2, band interpolation and search for valleys (44 atoms, 48 bands, 52 irreducible k-points): 9 s on 4 vCPUs (AMD EPYC).", "Together these used 27 vCPU-hours."]}}